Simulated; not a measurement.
{"formula": "CrTiF6", "space_group": "I4/mmm", "property": "magnetocrystalline anisotropy and orbital moments", "method": {"name": "r²SCAN with spin–orbit coupling, in the projected form, by second variation", "program": "dft", "known_error": "Our tests hardly cover such a crystal, and so don't give its error. r²SCAN has no unique form for spins that can tilt. On 60 random magnets with small cells, in the DFT code but with older PAW data and coarser k-meshes, the spin–orbit part in its multicollinear form, which we trust less, differed from the projected form's by a median of 21%, and had the other sign for 6. In the projected form, second variation came within 10% of self-consistent runs for 56 of the 58 of those that had both."}, "notes": ["These values belong to the calculated collinear order, which may well not be the real one, and another order would have others.", "None of the insulators with first-row d³ or high-spin d⁵ ions that we set against measurement had a measured anisotropy over 0.3 meV per magnetic atom. Where the calculated one was larger, PBE and r²SCAN have differed by as much as a factor of two or three.", "The remaining notes are on the crystal's structure and ground state.", "In our tests on five chlorides and bromides, the gap in r²SCAN with a U was up to 1.5 eV too narrow. We have tested no fluoride, whose gap may be several eV too narrow.", "r²SCAN+U can choose the wrong magnetic order, or give one to a crystal that really has none.", "With a U, an order of the d orbitals can distort a crystal far more than it really does."], "caution": "Some of these results are doubtful; see the notes after them.", "values": {"anisotropy_constant_MJ_per_m3": 0.63, "anisotropy_energy_meV_per_magnetic_atom": 0.49, "easy_axis": "c", "hard_axis": "[1 −1 0]", "direction_is_clear_of_the_known_error": null, "orbital_moments_μB": {"spins along c": {"Cr": -0.037, "Ti": -0.001}, "spins along [110]": {"Cr": -0.016, "Ti": -0.003}}}, "structure": {"cell": {"a": 5.491, "c": 8.235}, "sites": [["Cr", "2a", 0, 0, 0], ["Ti", "2b", 0, 0, 0.5], ["F", "4e", 0, 0, 0.2755], ["F", "8h", 0.2563, 0.2563, 0]], "relaxed_in": "r²SCAN+U (U = 1 eV on Cr and 1.4 eV on Ti)", "starting_structure": "a guess, made by putting other elements into another crystal's structure, and relaxing or resizing it with learned potentials"}, "ground_state": {"method": "r²SCAN+U", "program": "dft", "energy_above_hull_meV_per_atom": 78, "magnetic_order": "antiferromagnetic"}, "notes_on_the_results": {"notes": ["In the calculated order, spins are opposed in all of the Cr–Cr pairs at 5.49 Å and in half at 5.66 Å. The real crystal's pattern can be another.", "These values may be far off, even in sign, since it is an insulator whose Cr has 4 of one spin's d orbitals, and none of the other's, over 80% full.", "Spin–orbit coupling is added to the collinear state by second variation. In r²SCAN the spin moments within atomic spheres are Cr ±3.07, Ti ±0.06 μB. This calculation leaves out the U, so its moments and gap differ from the ground state's. Without spin–orbit coupling, and on a rough k-mesh, the gap is about 0.1 eV.", "The easiest direction comes out as c. Spins along [110] cost 0.49 meV per magnetic atom more, and along [1 −1 0], the hardest, 0.51. The barrier between the first two is K = 0.63 MJ/m³, to within about 0.02 from the k-points and their smearing.", "In meV per magnetic atom, the energy along [110] less that along c is made of +0.49 from spin–orbit coupling in second variation and +0.00 from the dipolar fields between the atoms (without a sample's shape). Half the change in each element's spin–orbit energy is Cr +0.46, Ti +0.04, F −0.01. That splits what two elements cause together equally between them, and would add up to the first part if second order were exact.", "Orbital moments are means over a site's atoms, projected on orthogonalised (Löwdin) atomic orbitals, in second variation, and positive where parallel to the atom's spin.", "The dipolar part is summed over the spin density of the run without spin–orbit coupling. It leaves out each atom's field on itself, taking an atom to be all the points that lie nearest to it. With touching spheres as the atoms, it would be +0.02 meV per magnetic atom, in place of +0.00.", "In its projected form, r²SCAN sees the spin density only along the direction that is being tested, so a tilt of the spins away from that direction has no exchange field.", "The finest k-mesh has 1,960 points, with a smearing of 0.1 eV. The directions are compared by their free energies at that smearing. The PAW data and the cutoff, of 627 eV, are the defaults of the DFT code.", "The anisotropy is for 0 K, and includes the dipolar energy. We haven't tested the orbital moments against measurements. The anisotropy belongs to the distorted crystal, and can be quite different in space group Fm-3m, with which the relaxation began.", "The remaining notes are on the crystal's structure and ground state.", "The crystal's relaxation began in space group Fm-3m with 8 atoms in the primitive cell, and didn't keep that symmetry.", "The crystal lies 78 meV per atom above another structure of this formula, one from our own calculations in space group P-1."]}, "run_times": {"this_property": ["r²SCAN single point, 2 runs (16 atoms, spin-polarised): 43 s (64 k-points) and 1.7 min (245 k-points) on 8 vCPUs (Intel Xeon).", "NumPy and SciPy, dipolar sum over the spin density: 15 s on 8 vCPUs (Intel Xeon).", "r²SCAN single point with force-theorem magnetic anisotropy, continued from the converged state (16 atoms, 245 k-points, 1,960-point k-mesh for the non-self-consistent bands, spin-polarised): 21 min on 8 vCPUs (Intel Xeon).", "Together these used 3.2 vCPU-hours."]}}